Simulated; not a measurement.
{"formula": "Y2FeGe2", "space_group": "C2/m", "property": "magnetic ground state among collinear orders", "method": {"name": "r²SCAN", "program": "dft", "known_error": "On metals of V to Ni other than oxides and halides in our tests, it told rightly whether a magnet has a net moment or is an antiferromagnet in 82 of 96, made strong magnets' net moments 14% too large on average, and gave moments to 13 of 22 that have no magnetic order. Its competing phases and elements may have used any of our builds. Put on one zero, their energies agreed within 0.13 meV per atom in nine of ten, but about one magnetic run in fifty ended in another state."}, "notes": ["The moments are spins alone, and a site's is that within a sphere whose radius is about 0.4 of its atom's shortest bond.", "A label such as Y1 counts that element's sites, in the structure's order.", "r²SCAN puts the magnetic metals Cr, Fe and Co too low in energy beside many of their compounds, so one that has been made can seem unstable, most of all where that element is among its competing phases.", "Plain r²SCAN's moments in the antiferromagnetic metals that we tested were about right where the measured ones are large, but 1 to 2 μB too high where those are about 2 μB or less. Plain r²SCAN also gives moments, small or large, to many metals that have no magnetic order."], "caution": "Some of these results are doubtful; see the notes after them.", "values": {"magnetic_order": "antiferromagnetic", "kind_of_order_is_decided_in_this_method": true, "net_moment_μB_per_formula_unit": 0.0, "site_moments_μB": {"Y1": [0.05, -0.05], "Fe": [2.61, -2.61]}, "list_of_orders": [{"order": "the ground state's order (spins opposed in half of the Fe–Fe pairs at 3.36 Å, none at 5.25 Å, all at 6.56 Å and all at 6.66 Å)", "energy_meV_per_magnetic_atom": -39}, {"order": "spins opposed in half of the Fe–Fe pairs at 3.36 Å, none at 5.25 Å, all at 6.56 Å and none at 6.66 Å", "energy_meV_per_magnetic_atom": -30}, {"order": "spins opposed in half of the Fe–Fe pairs at 3.36 Å, none at 5.25 Å, none at 6.56 Å and none at 6.66 Å", "energy_meV_per_magnetic_atom": -18.2}, {"order": "spins opposed in all of the Fe–Fe pairs at 3.36 Å, all at 5.25 Å, all at 6.56 Å and none at 6.66 Å", "energy_meV_per_magnetic_atom": -16.8}, {"order": "parallel spins", "energy_meV_per_magnetic_atom": 0}]}, "structure": {"cell": {"a": 10.72, "b": 4.22, "c": 10.243, "beta": 118.34}, "sites": [["Y", "4i", 0.0021, 0, 0.3295], ["Y", "4i", 0.1862, 0, 0.1067], ["Fe", "4i", 0.2777, 0, 0.6353], ["Ge", "4i", 0.3477, 0, 0.4312], ["Ge", "4i", 0.4873, 0, 0.1232]], "relaxed_in": "r²SCAN", "starting_structure": "a calculated one from the Open Quantum Materials Database"}, "ground_state": {"method": "r²SCAN", "program": "dft", "energy_above_hull_meV_per_atom": 56}, "notes_on_the_results": {"notes": ["By their coarse meshes of k-points, the list's energies can be several meV off.", "Spins are opposed in half of the Fe–Fe pairs at 3.31 Å and in all at 4.22 Å. The spins form (110) layers 1.7 to 2.1 Å apart, two up and two down.", "This is the lowest state found from 14 collinear starts. The list's distances and energies, per Fe, are from rougher runs with fewer k-points, on the structure relaxed from parallel spins. With the two compared states relaxed and with the full k-points, this state lies 69 meV per Fe below parallel spins. The list leaves out further states, from −13.4 up.", "In its magnetic order, a distortion shifts atoms by up to 0.04 Å, which is averaged out in the structure that is given."]}}